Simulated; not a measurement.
{"formula": "Cu2NiF9", "space_group": "C2", "property": "relaxed structure and formation energy", "method": {"name": "r²SCAN+U (U = 2.4 eV on Ni)", "program": "dft", "known_error": "On oxides and halides with a U in our tests, it missed measured formation enthalpies by 0.03 eV per atom and volumes by 1% on average. Its competing phases and elements may have used any of our builds. Put on one zero, their energies agreed within 0.13 meV per atom in nine of ten, but about one magnetic run in fifty ended in another state."}, "notes": ["DFT took every step of the relaxation. No distortion of lower symmetry was looked for, except any that an order of spins or orbitals brings, so the crystal may be unstable against one.", "The hull is built from a list of measured and predicted phases of these elements, in the same method. Most of those were relaxed by a learned potential and then loosely by DFT, which in a few left the potential's cell as it was.", "The energies of the metals with a U, and of O₂, F₂ and Cl₂, each have a shift that is fitted to measured formation enthalpies.", "In our tests on fluorides of Cr and Co, the method favoured the metal's higher valence by about 0.2 eV per metal atom, which bears on the energy above the hull.", "A label such as F1 counts that element's sites, in the structure's order.", "The crystal's structure is within 0.1 Å of space group P321.", "The formation energy is relative to fcc Cu, Ni's fitted energy and F₂'s fitted energy.", "Our list of phases has no other structure of this formula, so none was compared.", "Its gap is called direct or indirect in the zone of the magnetic cell, which is twice as large as the crystal's primitive cell and folds its bands.", "r²SCAN+U can choose the wrong magnetic order, or give one to a crystal that really has none.", "With a U, an order of the d orbitals can distort a crystal far more than it really does."], "caution": "Some of these results are doubtful; see the notes after them.", "values": {"formation_energy_eV_per_atom": -1.677, "energy_above_hull_meV_per_atom": 58, "band_gap_eV": 1.48, "gap_is_direct": false, "least_direct_gap_eV": 1.51, "density_g_per_cm3": 3.79, "volume_Å3_per_atom": 13.02, "magnetic_order": "antiferromagnetic", "kind_of_order_is_decided_in_this_method": true, "net_moment_μB_per_formula_unit": 0.0, "dimensions_of_bonding": 3, "is_polar": false, "nearest_neighbours_Å": {"Cu–F": 1.86, "Ni–F": 1.86}, "neighbours": {"Cu": "6 F (1 at 1.86, 4 at 1.87 and 1 at 1.88 Å) [CuF₆ octahedron]", "Ni": "6 F (2 at 1.86, 2 at 1.88 and 2 at 1.89 Å) [NiF₆ octahedron, angles 87 to 95°]", "F1 and F5": "2 Cu at 1.86 to 1.87 Å (172 to 173° apart)", "F2, F3 and F4": "1 Cu at 1.87 to 1.88 Å and 1 Ni at 1.86 to 1.89 Å (Cu–F–Ni 174 to 177°)"}, "shortest_distances_of_other_pairs_Å": {"Cu–Cu": 3.72, "Cu–Ni": 3.73}, "lowest_mixture_of_other_formulas": [{"formula": "CuF3", "space_group": "R-3c", "share_of_atoms": 0.667, "formation_energy_eV_per_atom": -1.678, "structure_is_from": "our own calculations"}, {"formula": "NiF3", "space_group": "R-3", "share_of_atoms": 0.333, "formation_energy_eV_per_atom": -1.849, "structure_is_from": "the Materials Project"}], "energy_above_that_mixture_meV_per_atom": 58}, "structure": {"cell": {"a": 9.141, "b": 5.261, "c": 6.495, "beta": 90.28}, "sites": [["Cu", "4c", 0.1671, 0, 0.665], ["Ni", "2a", 0, 0.4992, 0], ["F", "2b", 0, 0.9777, 0.5], ["F", "4c", 0.0801, 0.2425, 0.8347], ["F", "4c", 0.0934, 0.7423, 0.8323], ["F", "4c", 0.1633, 0.5143, 0.1708], ["F", "4c", 0.2379, 0.2637, 0.5012]], "relaxed_in": "r²SCAN+U (U = 2.4 eV on Ni)", "before_relaxation": {"source": "a calculated one, made by putting other elements into a structure from the Materials Project or the Crystallography Open Database and relaxing it with the learned potential PET-OMat", "space_group": "P321", "cell": {"a": 5.176, "c": 6.726}, "sites": [["Cu", "2d", "1/3", "2/3", 0.3378], ["Ni", "1a", 0, 0, 0], ["F", "3f", 0.5805, 0, 0.5], ["F", "6g", 0.0975, 0.336, 0.1765]]}}, "notes_on_the_results": {"notes": ["The crystal's relaxation began in space group P321 with 12 atoms in the primitive cell, and didn't keep that symmetry.", "Through its 6 F, Cu shares corners with 3 Cu (Cu–F–Cu 172 to 173°) and 3 Ni. Through its 6 F, Ni shares corners with 6 Cu.", "Occupations of the d shells' natural orbitals, out of 1 for each spin, with U = 2.4 eV on Ni: Ni, majority 1.00 × 3, 0.97 × 2 and minority 1.00 × 2, 0.31, 0.28, 0.21.", "The electrons with a U may settle in several states, and this is the lowest that a search found in this cell. The orbitals with a U have less symmetry than the starting structure, and the atoms were free to follow.", "The crystal has moments on Cu, which has no U, and in our tests on such compounds the gap in r²SCAN+U was typically a third of HSE06's."]}, "run_times": {"relaxation_and_ground_state": ["The learned potential PET-OMat, first guess at the structure, which DFT may not use (12 atoms): 12 s on 4 vCPUs (AMD EPYC).", "r²SCAN+U single point, 29 runs: from 11 s (12 atoms, 144 k-points, light settings) to 1.7 min (24 atoms, 30 k-points, spin-polarised) on 4 vCPUs (AMD EPYC), summing to 15 min.", "r²SCAN+U single point, 31 runs (spin-polarised): from 13 s (24 atoms, 144 k-points, light settings) to 96 s (24 atoms, 300 k-points) on 16 vCPUs (AMD EPYC), summing to 13 min.", "r²SCAN+U search for the lowest filling of the orbitals, 6 runs (spin-polarised, light settings): from 14 s to 8.1 min (both of those: 24 atoms, 9 k-points) on 4 vCPUs (AMD EPYC), summing to 23 min.", "r²SCAN+U single point, 11 runs (spin-polarised): from 38 s (12 atoms, 240 k-points, light settings) to 9.8 min (24 atoms, 30 k-points) on 4 vCPUs (AMD EPYC), summing to 38 min.", "r²SCAN+U single point, 5 runs (spin-polarised): from 18 s (24 atoms, 144 k-points, light settings) to 2.2 min (12 atoms, 180 k-points, light settings) on 16 vCPUs (AMD EPYC), summing to 6.0 min.", "r²SCAN+U relaxation, 16 runs (spin-polarised): from 11 s (24 atoms, 36 k-points, 2 steps) to 1.8 min (24 atoms, 144 k-points, 7 steps) on 16 vCPUs (AMD EPYC), summing to 9.4 min.", "r²SCAN+U relaxation (24 atoms, 72 k-points, spin-polarised, 8 steps): 4.2 min on 16 vCPUs (AMD EPYC).", "r²SCAN+U single point with band energies, 2 runs (24 atoms, 120 k-points, spin-polarised): 45 s (bands at 59 k-points) and 56 s (bands at 77 k-points) on 16 vCPUs (AMD EPYC).", "Together these used 14 vCPU-hours."]}}